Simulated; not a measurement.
{"material": "amorphous SiO₂/largely crystalline HfO₂ with an oxide layer of 75% Ac and 25% Eu", "family": "dipole layers between amorphous silica and largely crystalline hafnia", "design": {"dopant": "Eu", "codopant": "Ac", "share": 75}, "added_cations_1e14_per_cm2": {"Ac": 5.44, "Eu": 1.81}, "method": "Learned potentials made this structure. NEP89 quenched the two films, and PET-MAD relaxed them, and then, with every mass set to 25 u, melted the middle of the stack at 5000 K, held it at 3200 K for 4.5 ps, cooled it to 1400 K in 9 ps and then to 100 K, and relaxed it. r²SCAN in VASP at 420 eV (PAW, Γ point, dipole correction) then relaxed it for up to 12 steps, towards 0.12 eV/Å. Atoms tagged 0 stayed where the potentials put them, and those tagged 2 moved as one body. A threshold shift is the vacuum step of a blank, which is the same stack with a layer of HfO₂, less this stack's. The learned potential is poor for open 4f shells, so it melted Y in place of Eu, and only the DFT relaxation tells the two apart. There Eu is trivalent, with its 4f electrons held in the core, so their levels are left out of the gap. Our DFT code has no PAW file of Eu, Gd or Yb with 4f in the core, so VASP calculated these cells. The undoped ones are our DFT code's.", "check_against_measurements": "This method missed its check: for six elements, differences between mean shifts were 0.32 V off, where 0.25 was allowed and predicting no change gives 0.44. That supports a large change's direction, and not its size. The other quantities are unchecked. No measured shift was compared for Ac. No measured shift was compared for Eu.", "limits": "There is no silicon channel, gate metal or fixed charge, and the layer was put at the interface by hand. The potentials have no explicit long-range electrostatics. PET-MAD's energies favour large dipoles more than r²SCAN's do, so it probably exaggerates differences between layers. The slab's free faces can set its gap. The melt's height is fixed by an assumed volume for each oxide, which the added thickness mostly repeats.", "note": "This is one small glass. Its step scatters from glass to glass by 0.6 to 1.2 V, depending on the layer, so only the mean of many is a prediction. A state's shares are of its weight inside VASP's PAW spheres, and another division would give other shares.", "zero_of_the_shifts": "The blank only adds HfO₂ to HfO₂, which should shift nothing, yet its vacuum step lies 0.26 ± 0.05 V from that of the stack with no layer, for an unknown cause. So the zero of these shifts is unsure by about that much, and those from the blank were mostly more negative than the measured ones.", "threshold_shift_of_all_cells_V": {"mean": -0.591, "standard_error": 0.068, "cells": 127, "mean_from_the_stack_with_no_layer": -0.326}, "r2SCAN": {"vacuum_step_hafnia_less_silica_eV": -1.788, "slab_gap_eV": 3.783, "highest_filled_state_shares": {"O": 0.94, "Si": 0.01, "Hf": 0.0, "Ac": 0.04, "Eu": 0.0}, "lowest_empty_state_shares": {"O": 0.15, "Si": 0.0, "Hf": 0.84, "Ac": 0.0, "Eu": 0.01}, "threshold_shift_V": 0.419, "largest_force_left_eV_per_angstrom": 0.113, "dopants": {"Ac": {"effective_coordination_number": 6.08, "oxygen_bond_angstrom": 2.575, "share_of_its_oxygens_on_Si": 0.57, "share_of_its_oxygens_on_Hf": 0.54}, "Eu": {"effective_coordination_number": 4.81, "oxygen_bond_angstrom": 2.256, "share_of_its_oxygens_on_Si": 0.3, "share_of_its_oxygens_on_Hf": 0.8}}, "Si_O_Si_bridges": 40, "oxygens_on_one_Si": 16, "O_O_bonds": 0}, "structure_from_the_learned_potentials": {"cell_angstrom": [10.5, 10.5, 30.0], "elements": "O O Si O O O O Si Si O O Si O O O Si O O Si Si Si O O Si O O O Si O O Si Si O O O O O Si Si O O O Si Si O O Si O O Si O O O O O O O O O Si O Si Si O O O O Si Si O O Si Hf O O O Hf Hf O O O Hf O Hf O Hf Hf O O Hf Hf O O O O Hf O O O O Hf Hf O Hf Hf O O O O O O O O O Hf Hf Hf Hf O O O O O Hf O O Hf O O O O Hf O O O Hf Hf O O O Hf O O O O O O O O O Ac Eu Ac Ac Ac Eu O Ac O Ac O O O O", "tags": "10001011101011000110110111110011001110110101000100010101111001010000100011221212111121222222212221121212211211221112122212211111111212221122122111111111111111111111", "positions_angstrom": [[9.006, 2.668, 10.53], [0.514, 7.755, 8.167], [7.578, 5.099, 6.206], [5.448, 2.96, 7.56], [9.896, 0.562, 11.627], [6.96, 9.418, 5.988], [3.735, 2.085, 15.951], [7.558, 2.506, 11.316], [2.558, 0.608, 9.62], [1.35, 4.02, 5.621], [3.558, 7.179, 18.412], [0.034, 3.964, 6.606], [1.14, 1.472, 9.836], [4.44, 9.659, 12.901], [3.249, 5.728, 5.851], [6.077, 6.374, 8.459], [7.47, 6.648, 5.632], [9.895, 6.316, 9.933], [10.033, 1.382, 10.196], [3.808, 7.034, 6.616], [8.874, 5.738, 14.914], [8.084, 4.427, 15.461], [5.039, 7.69, 5.787], [9.074, 0.779, 13.051], [1.89, 7.068, 14.535], [7.889, 9.434, 10.291], [7.951, 6.736, 14.029], [5.43, 4.757, 10.785], [6.71, 7.757, 7.892], [0.316, 5.029, 7.797], [6.668, 10.368, 9.877], [3.554, 0.55, 12.666], [4.504, 6.445, 7.99], [2.979, 3.756, 7.692], [6.685, 1.328, 10.673], [2.967, 0.309, 11.156], [1.703, 5.897, 12.179], [4.164, 3.02, 8.517], [0.846, 6.499, 13.405], [7.972, 2.025, 12.848], [4.05, 3.232, 5.369], [2.066, 6.111, 9.63], [5.555, 2.891, 5.953], [4.377, 8.083, 17.246], [9.461, 0.794, 8.8], [3.743, 1.508, 8.925], [9.966, 0.881, 7.27], [5.302, 9.55, 10.331], [0.534, 10.145, 6.957], [2.902, 4.169, 6.101], [2.411, 9.718, 8.697], [6.2, 6.029, 10.047], [6.595, 4.036, 5.441], [0.076, 7.866, 12.952], [0.008, 2.388, 6.993], [6.086, 7.878, 12.292], [3.494, 7.791, 11.236], [4.149, 5.383, 11.542], [2.296, 0.462, 13.719], [0.559, 6.25, 8.808], [9.084, 4.483, 6.04], [4.847, 8.657, 11.624], [1.488, 8.949, 7.611], [4.7, 3.762, 9.802], [8.576, 0.774, 6.46], [6.12, 1.372, 5.778], [6.996, 5.216, 7.741], [7.029, 0.372, 6.714], [2.83, 6.297, 11.068], [2.605, 8.134, 6.725], [6.599, 0.377, 8.339], [6.583, 7.89, 6.268], [4.239, 3.922, 20.535], [5.816, 8.405, 20.267], [6.565, 5.554, 24.623], [1.646, 0.306, 22.817], [6.904, 2.008, 19.34], [2.757, 9.053, 23.099], [3.306, 4.289, 14.209], [9.423, 3.805, 22.619], [10.261, 9.351, 19.259], [3.38, 5.725, 15.487], [8.191, 9.244, 16.991], [9.469, 3.708, 20.462], [4.123, 2.056, 24.588], [1.691, 2.324, 18.923], [0.17, 0.303, 24.204], [4.176, 0.307, 22.623], [9.371, 2.056, 24.579], [2.76, 2.056, 23.108], [8.007, 5.554, 23.095], [9.37, 5.559, 24.575], [6.566, 9.049, 24.624], [6.032, 2.601, 17.658], [1.314, 2.054, 24.631], [5.422, 0.301, 24.208], [4.173, 3.803, 22.624], [8.308, 7.353, 18.762], [8.63, 5.459, 20.933], [6.892, 3.802, 22.816], [4.292, 7.301, 20.49], [5.42, 7.301, 24.202], [3.156, 3.793, 18.863], [5.421, 3.802, 24.209], [8.009, 2.053, 23.101], [2.037, 5.119, 16.779], [0.731, 2.059, 17.188], [1.643, 3.804, 22.818], [5.372, 5.457, 19.967], [8.258, 9.11, 20.928], [9.42, 7.303, 22.612], [6.893, 0.303, 22.814], [2.874, 5.646, 20.837], [10.289, 5.394, 14.027], [4.772, 0.921, 17.122], [0.168, 3.804, 24.207], [7.163, 9.043, 18.954], [2.757, 5.556, 23.102], [1.313, 5.557, 24.625], [9.425, 0.308, 22.617], [5.691, 0.222, 19.023], [4.171, 7.302, 22.618], [6.566, 2.05, 24.628], [4.09, 0.439, 20.439], [0.208, 1.819, 20.179], [8.252, 2.029, 21.008], [9.511, 0.239, 20.469], [5.403, 2.252, 20.608], [3.174, 0.973, 18.722], [5.96, 7.932, 17.598], [2.886, 2.07, 20.987], [0.168, 7.304, 24.199], [0.555, 6.93, 18.709], [1.64, 7.304, 22.807], [4.123, 9.052, 24.574], [8.007, 9.053, 23.094], [9.868, 8.113, 17.433], [3.21, 9.094, 20.885], [6.891, 7.303, 22.806], [1.315, 9.051, 24.624], [1.993, 5.58, 18.709], [9.372, 9.055, 24.569], [4.121, 5.557, 24.579], [0.648, 4.242, 19.454], [8.213, 0.502, 18.908], [8.222, 3.543, 18.892], [4.291, 7.545, 15.712], [4.4, 1.856, 12.96], [10.107, 1.208, 14.239], [9.359, 6.585, 16.244], [8.51, 7.534, 11.414], [9.673, 7.333, 20.447], [1.706, 2.662, 14.953], [9.078, 0.888, 16.498], [6.551, 8.741, 14.681], [1.147, 9.236, 14.327], [0.23, 9.473, 16.211], [6.898, 5.329, 17.71], [8.352, 9.933, 13.55], [5.611, 3.085, 14.591], [3.922, 9.596, 17.091], [6.631, 3.891, 11.548], [5.144, 5.003, 16.12], [6.231, 0.602, 15.743]]}, "structure_after_r2SCAN": {"cell_angstrom": [10.5, 10.5, 30.0], "elements": "O O Si O O O O Si Si O O Si O O O Si O O Si Si Si O O Si O O O Si O O Si Si O O O O O Si Si O O O Si Si O O Si O O Si O O O O O O O O O Si O Si Si O O O O Si Si O O Si Hf O O O Hf Hf O O O Hf O Hf O Hf Hf O O Hf Hf O O O O Hf O O O O Hf Hf O Hf Hf O O O O O O O O O Hf Hf Hf Hf O O O O O Hf O O Hf O O O O Hf O O O Hf Hf O O O Hf O O O O O O O O O Ac Eu Ac Ac Ac Eu O Ac O Ac O O O O", "tags": "10001011101011000110110111110011001110110101000100010101111001010000100011221212111121222222212221121212211211221112122212211111111212221122122111111111111111111111", "positions_angstrom": [[8.999, 2.717, 10.455], [0.514, 7.755, 8.167], [7.578, 5.099, 6.206], [5.448, 2.96, 7.56], [9.97, 0.654, 11.589], [6.96, 9.418, 5.988], [3.812, 2.25, 15.779], [7.545, 2.566, 11.238], [2.546, 0.622, 9.593], [1.35, 4.02, 5.621], [3.619, 7.317, 18.208], [0.034, 3.964, 6.606], [1.15, 1.534, 9.756], [4.464, 9.777, 12.833], [3.249, 5.728, 5.851], [6.077, 6.374, 8.459], [7.47, 6.648, 5.632], [9.897, 6.257, 9.909], [10.053, 1.446, 10.149], [3.808, 7.034, 6.616], [8.857, 5.813, 14.736], [8.063, 4.499, 15.271], [5.039, 7.69, 5.787], [9.136, 0.927, 12.984], [1.825, 7.235, 14.379], [7.875, 9.559, 10.389], [7.95, 6.79, 13.819], [5.422, 4.793, 10.76], [6.71, 7.757, 7.892], [0.316, 5.029, 7.797], [6.644, 10.428, 9.891], [3.577, 0.664, 12.597], [4.504, 6.445, 7.99], [2.979, 3.756, 7.692], [6.625, 1.431, 10.6], [2.924, 0.337, 11.128], [1.716, 5.902, 12.102], [4.164, 3.02, 8.517], [0.827, 6.576, 13.264], [7.96, 2.074, 12.758], [4.05, 3.232, 5.369], [2.086, 6.15, 9.569], [5.555, 2.891, 5.953], [4.429, 8.241, 17.048], [9.461, 0.794, 8.8], [3.743, 1.508, 8.925], [9.966, 0.881, 7.27], [5.263, 9.613, 10.28], [0.534, 10.145, 6.957], [2.902, 4.169, 6.101], [2.411, 9.718, 8.697], [6.222, 6.05, 10.033], [6.595, 4.036, 5.441], [0.012, 7.853, 12.68], [0.008, 2.388, 6.993], [6.015, 7.912, 12.244], [3.446, 7.871, 11.198], [4.157, 5.469, 11.471], [2.326, 0.611, 13.641], [0.559, 6.25, 8.808], [9.084, 4.483, 6.04], [4.805, 8.729, 11.58], [1.488, 8.949, 7.611], [4.699, 3.789, 9.784], [8.576, 0.774, 6.46], [6.12, 1.372, 5.778], [6.996, 5.216, 7.741], [7.029, 0.372, 6.714], [2.83, 6.357, 11.011], [2.605, 8.134, 6.725], [6.599, 0.377, 8.339], [6.583, 7.89, 6.268], [4.266, 4.072, 20.306], [5.897, 8.452, 19.998], [6.656, 5.711, 24.39], [1.738, 0.463, 22.584], [6.945, 2.151, 19.168], [2.848, 9.21, 22.866], [3.416, 4.501, 14.023], [9.514, 3.962, 22.385], [10.317, 9.527, 19.017], [3.426, 5.951, 15.263], [8.204, 9.383, 16.815], [9.531, 3.846, 20.223], [4.214, 2.213, 24.354], [1.72, 2.499, 18.704], [0.262, 0.46, 23.971], [4.268, 0.464, 22.39], [9.463, 2.213, 24.345], [2.851, 2.213, 22.874], [8.098, 5.71, 22.862], [9.461, 5.716, 24.341], [6.658, 9.206, 24.39], [6.045, 2.764, 17.531], [1.405, 2.211, 24.398], [5.513, 0.458, 23.975], [4.265, 3.96, 22.39], [8.375, 7.517, 18.565], [8.681, 5.585, 20.718], [6.984, 3.959, 22.583], [4.345, 7.431, 20.26], [5.512, 7.458, 23.968], [3.18, 3.956, 18.652], [5.512, 3.959, 23.976], [8.1, 2.21, 22.867], [2.109, 5.267, 16.546], [0.781, 2.251, 17.01], [1.735, 3.961, 22.584], [5.409, 5.586, 19.774], [8.334, 9.28, 20.72], [9.512, 7.46, 22.378], [6.984, 0.46, 22.58], [2.936, 5.794, 20.647], [10.295, 5.457, 13.917], [4.829, 1.114, 16.949], [0.26, 3.961, 23.973], [7.218, 9.18, 18.713], [2.848, 5.713, 22.868], [1.404, 5.714, 24.392], [9.516, 0.465, 22.383], [5.755, 0.369, 18.902], [4.262, 7.458, 22.384], [6.657, 2.207, 24.394], [4.132, 0.614, 20.206], [0.25, 1.985, 19.968], [8.306, 2.18, 20.804], [9.562, 0.388, 20.216], [5.437, 2.419, 20.417], [3.232, 1.177, 18.525], [6.028, 8.06, 17.342], [2.935, 2.239, 20.787], [0.26, 7.46, 23.965], [0.65, 7.099, 18.371], [1.731, 7.461, 22.573], [4.215, 9.209, 24.34], [8.098, 9.21, 22.86], [9.886, 8.25, 17.172], [3.299, 9.251, 20.678], [6.982, 7.46, 22.573], [1.406, 9.208, 24.39], [2.058, 5.736, 18.436], [9.464, 9.212, 24.335], [4.213, 5.714, 24.345], [0.686, 4.439, 19.23], [8.244, 0.648, 18.706], [8.296, 3.64, 18.681], [4.282, 7.786, 15.493], [4.422, 1.983, 12.804], [10.189, 1.476, 14.096], [9.27, 6.692, 16.074], [8.419, 7.469, 11.322], [9.824, 7.471, 20.2], [1.781, 2.853, 14.752], [9.041, 1.092, 16.298], [6.554, 8.88, 14.569], [0.888, 9.476, 13.982], [0.207, 9.612, 16.0], [6.992, 5.495, 17.535], [8.595, 10.054, 13.63], [5.651, 3.297, 14.446], [4.044, 9.776, 17.003], [6.64, 3.953, 11.516], [5.176, 5.277, 15.958], [6.314, 0.782, 15.621]]}, "run_times": ["melt and quench of 2 cells with the learned potential PET-MAD, 64 runs (164 atoms): 3,180 to 7,196 s each on 4 vCPUs (AMD EPYC).", "r²SCAN relaxation in VASP, 128 runs (164 atoms): 1,221 to 12,076 s each on 16 vCPUs (AMD EPYC, Intel Xeon).", "HSE06 single point in VASP, 4 runs (164 atoms): 1,514 to 2,201 s each on 16 vCPUs (AMD EPYC)."]}